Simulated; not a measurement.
{"formula": "La3PdPt2Pb3", "space_group": "P-62m", "property": "electric field gradients and quadrupole couplings", "method": {"name": "r²SCAN", "program": "our DFT code", "known_error": "These runs use's own PAW data, which differ from the ground state's."}, "notes": ["The gradients are for atoms at rest. Vzz is the tensor's principal value of largest size. A coupling is the size of eQVzz/h, for the isotope's tabulated quadrupole moment Q (Stone, IAEA, INDC(NDS)-0833, 2021).", "Spin–orbit coupling is left out, which can move the gradients at and beside Pt and Pb. In our tests it moved some heavy elements' by next to nothing, and Bi's in Bi₂Se₃ by over half.", "We haven't compared a gradient at Pt and Pb with measurement, so the known error doesn't cover it."], "caution": "Some of these results are doubtful; see the notes after them.", "structure": {"cell": {"a": 7.879, "c": 4.189}, "sites": [["La", "3f", 0.4137, 0, 0], ["Pd", "1a", 0, 0, 0], ["Pt", "2d", "1/3", "2/3", 0.5], ["Pb", "3g", 0.7488, 0, 0.5]], "relaxed_in": "r²SCAN", "starting_structure": "a calculated one from the Open Quantum Materials Database"}, "values": {"sites": {"La": {"Vzz_1e21_V_per_m2": -3.58, "asymmetry": 0.95, "isotope": "139La", "quadrupole_coupling_size_MHz": 17.8, "highest_NQR_line_MHz": 3.45}, "Pd": {"Vzz_1e21_V_per_m2": -0.3, "asymmetry": 0.0, "isotope": "105Pd", "quadrupole_coupling_size_MHz": 4.74, "highest_NQR_line_MHz": 1.42}, "Pt": {"Vzz_1e21_V_per_m2": 33.6, "asymmetry": 0.0, "Vzz_axis": "along c"}, "Pb": {"Vzz_1e21_V_per_m2": 21.4, "asymmetry": 0.63}}}, "ground_state": {"method": "r²SCAN", "program": "our DFT code", "energy_above_hull_meV_per_atom": 0, "magnetic_order": "none"}, "notes_on_the_results": {"notes": ["By Löwdin's projections in our DFT code, Pt's d orbitals hold 9.04 electrons, and dxy + dx²−y² − (dxz + dyz)/2 − dz² is +0.02, with z along the axis of Vzz. These counts move charge from anions to cations, so they compare only between sites with like neighbours, and to about 0.03 electron. A positive imbalance makes Vzz more positive, but uneven p orbitals, which aren't counted, often outweigh it.", "The gradient at Pd and Pt is what is left of large parts that cancel. In our repeats of gradients over 0.3 × 10²¹ V/m² that passed our other checks, our DFT code's and VASP's sizes differed by over a quarter at 3 of 36 sites of Pd.", "At La, Pd and Pb, a coarser mesh of k-points may change the gradient by up to a quarter, or by 0.04 × 10²¹ V/m² where it is small.", "Where the asymmetry is near 1, Vzz's sign and axis say little."]}, "run_times": {"this_property": ["Our DFT code, r²SCAN single point with electric field gradients (9 atoms, 2,420 k-points): 3.9 min on 4 vCPUs (Intel Xeon).", "Our DFT code, r²SCAN single point with electric field gradients on a coarser k-mesh as a check (9 atoms, 960 k-points): 84 s on 4 vCPUs (Intel Xeon).", "Our DFT code, r²SCAN single point (9 atoms, 588 k-points): 76 s on 4 vCPUs (Intel Xeon).", "Together these used 26 vCPU-minutes."]}}